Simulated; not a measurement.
{"formula": "Y2TiO5", "space_group": "Pnma", "property": "infrared spectrum", "method": {"name": "r²SCAN, from the harmonic vibrations at Γ and the Born charges", "program": "dft", "known_error": "In our tests of r²SCAN on 200 measured infrared and Raman lines of 41 crystals, half of the frequencies were within 1.6% and nine in ten within 7%, soft ones worst, but no intensity was compared with a measurement."}, "notes": ["By symmetry, the optical modes are 16Ag + 8B1g + 16B2g + 8B3g, seen in Raman spectra alone; 15B1u + 7B2u + 15B3u, seen in infrared spectra alone; and 8Au, seen in neither.", "The lines are at their harmonic, transverse frequencies. Stability away from Γ wasn't calculated. Only some are described one by one, mostly the strongest. Intensities are areas, averaged over directions and for a mole of the formula as it's written. A relative one has the largest as 100, and is null where symmetry forbids the line. Brackets give the direction of the field that is absorbed. Only the main shares of the kinetic energy are given. A line with no motion named may still stretch bonds.", "The remaining notes are on the crystal's structure and ground state.", "In a wide-gap oxide of Ti, V, Nb, Ta, Mo or W, the gap in r²SCAN is typically 0 to 15% below the measured edge of absorption, by our tests."], "values": {"infrared_active_lines": 37, "strongest_line_cm-1": 337, "its_intensity_km_per_mol": 1893, "total_intensity_km_per_mol": 8323, "highest_polar_longitudinal_frequency_cm-1": 884, "lines": [{"frequency_cm-1": 87, "symmetry": "Ag", "relative_intensity": null, "raman_active": true, "kinetic_energy": "Y 46%, O 27%, Ti 27%"}, {"frequency_cm-1": 267, "symmetry": "B2u (∥ b)", "relative_intensity": 31, "raman_active": false, "kinetic_energy": "O 87%"}, {"frequency_cm-1": 320, "symmetry": "B1u (∥ c)", "relative_intensity": 23, "raman_active": false, "kinetic_energy": "O 85%"}, {"frequency_cm-1": 337, "symmetry": "B2u (∥ b)", "relative_intensity": 100, "raman_active": false, "kinetic_energy": "O 80%"}, {"frequency_cm-1": 458, "symmetry": "B1u (∥ c)", "relative_intensity": 33, "raman_active": false, "kinetic_energy": "O 60%, Ti 39%"}, {"frequency_cm-1": 567, "symmetry": "B1u (∥ c)", "relative_intensity": 48, "raman_active": false, "kinetic_energy": "O 83%, Ti 17%", "motion": "stretches Ti–O"}, {"frequency_cm-1": 608, "symmetry": "B2u (∥ b)", "relative_intensity": 23, "raman_active": false, "kinetic_energy": "O 97%", "motion": "stretches Ti–O"}, {"frequency_cm-1": 623, "symmetry": "B3u (∥ a)", "relative_intensity": 30, "raman_active": false, "kinetic_energy": "O 77%, Ti 22%", "motion": "stretches Ti–O"}, {"frequency_cm-1": 825, "symmetry": "B3u (∥ a)", "relative_intensity": 26, "raman_active": false, "kinetic_energy": "O 77%, Ti 22%", "motion": "stretches Ti–O"}, {"frequency_cm-1": 861, "symmetry": "B1u (∥ c)", "relative_intensity": 2, "raman_active": false, "kinetic_energy": "O 76%, Ti 24%", "motion": "stretches Ti–O"}], "all_absorbing_lines_cm-1": [111, 131, 141, 141, 144, 170, 188, 205, 224, 227, 244, 254, 256, 267, 277, 302, 318, 320, 326, 337, 343, 359, 395, 401, 458, 470, 478, 495, 517, 548, 567, 608, 623, 698, 717, 825, 861], "their_relative_intensities": [0, 0, 0, 1, 1, 1, 1, 0, 6, 11, 3, 21, 6, 31, 1, 20, 0, 23, 9, 100, 0, 1, 11, 14, 33, 6, 1, 5, 0, 0, 48, 23, 30, 0, 2, 26, 2]}, "structure": {"cell": {"a": 10.342, "b": 3.687, "c": 11.242}, "sites": [["Y", "4c", 0.1157, 0.25, 0.2231], ["Y", "4c", 0.1362, 0.25, 0.5564], ["Ti", "4c", 0.1737, 0.25, 0.8809], ["O", "4c", 0.0065, 0.25, 0.8459], ["O", "4c", 0.2249, 0.25, 0.043], ["O", "4c", 0.2561, 0.25, 0.7299], ["O", "4c", 0.2652, 0.25, 0.3837], ["O", "4c", 0.4944, 0.25, 0.1052]], "relaxed_in": "r²SCAN", "starting_structure": "a calculated one from the Materials Project"}, "ground_state": {"method": "r²SCAN", "program": "dft", "energy_above_hull_meV_per_atom": 0, "magnetic_order": "none"}, "notes_on_the_results": {"notes": ["The Born charges, as means over directions and each element's atoms, are 3.87 for Y, 4.46 for Ti and −2.44 for O."]}, "run_times": {"this_property": ["r²SCAN DFPT Γ-point phonons, permittivity and Born charges with their ground state (32 atoms, 24 k-points): 21 min on 16 vCPUs (Intel Xeon)."]}}